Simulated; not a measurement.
{"formula": "Cs2CuPu3O12", "space_group": "C2/m", "property": "a calculation that gave no result", "of": {"calculation": "small strains"}, "method": {"name": "small strains, for the crystal as relaxed in r²SCAN", "program": "The DFT code for the ground state"}, "notes": ["The remaining notes are on the crystal's structure and ground state.", "A partly filled 5f shell has several states in r²SCAN, and a calculation can end in one that is up to 0.1 eV per atom above the lowest, with another gap and another ranking of the magnetic orders. An order of the 5f electrons can distort a crystal far more here than it really does: in our tests it strained a cubic one by 3.5%.", "r²SCAN puts the filled 5f levels of plutonium too high and the empty ones too low, which can close a gap.", "Without a U, r²SCAN can turn an insulating oxide or halide with moments into a metal.", "r²SCAN can give a metal moments that are too large, or that the real one lacks, and can choose the wrong order."], "caution": "The crystal's structure or ground state is in some doubt; see the notes after the results.", "structure": {"cell": {"a": 12.242, "b": 7.729, "c": 7.599, "beta": 121}, "sites": [["Cs", "4i", 0.3806, 0, 0.6344], ["Cu", "2a", 0, 0, 0], ["Pu", "2c", 0, 0, 0.5], ["Pu", "4e", 0.25, 0.25, 0], ["O", "4i", 0.0759, 0, 0.3494], ["O", "4i", 0.3268, 0, 0.0517], ["O", "8j", 0.1239, 0.1784, 0.0558], ["O", "8j", 0.1255, 0.1972, 0.6873]], "relaxed_in": "r²SCAN", "starting_structure": "a calculated one from the Alexandria database"}, "ground_state": {"method": "r²SCAN", "program": "dft", "energy_above_hull_meV_per_atom": 54, "magnetic_order": "antiferromagnetic"}, "notes_on_the_results": {"notes": ["A strained cell's calculation didn't finish.", "The remaining notes are on the crystal's structure and ground state.", "The crystal's relaxation began in space group R-3m with 18 atoms in the primitive cell, and didn't keep that symmetry.", "The ground state's moments on plutonium are the spins alone, without the orbital moments that spin–orbit coupling brings. The real moments on plutonium, and their order, may be quite different, or they may vanish.", "Against the structure on which the magnetic orders were first compared, the lowest one's relaxation strains the crystal by up to 3.8% and shifts atoms by up to 0.21 Å."]}, "run_times": {"this_calculation": ["r²SCAN relaxation in a fixed cell for the elastic constants, 4 runs (36 atoms, 7×7×7 k-mesh, spin-polarised): from 58 min (7 steps) to 91 min (11 steps) on 16 vCPUs (Intel Xeon), summing to 4.6 h.", "r²SCAN relaxation in a fixed cell for the elastic constants, 2 runs (36 atoms, 7×7×7 k-mesh, spin-polarised): 2.8 h (22 steps) and 3.3 h (25 steps) on 32 vCPUs (Intel Xeon).", "r²SCAN relaxation in a fixed cell for the elastic constants, unfinished (36 atoms, 7×7×7 k-mesh, spin-polarised): 7.3 h on 32 vCPUs (Intel Xeon).", "Together these used 504 vCPU-hours."]}}